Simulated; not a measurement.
{"formula": "RbBiCuCl6", "space_group": "C2", "property": "magnetic ordering temperature, exchange couplings and magnons", "method": {"name": "r²SCAN+U+rVV10 (U = 3 eV on Cu) fit to collinear orders' energies, with a classical Monte Carlo", "program": "The DFT code and UppASD 6.0.2", "known_error": "Our tests had too few crystals with such spins to give its error."}, "notes": ["These values belong to the calculated collinear order, which may well not be the real one, and another order would have others.", "The couplings are from the energies of collinear orders, with the relaxed crystal held. 12 runs were made, in cells of up to 36 atoms. The k-meshes have 12 to 24 points.", "The Curie–Weiss temperature is much rougher than an ordering temperature, and can have the wrong sign where couplings compete.", "With the same couplings, quantum spins S would have mean-field and Curie–Weiss temperatures (S + 1)/S times as large as these classical ones.", "With a U the couplings and magnons may still be too strong. Classical spins order too low, which can hide that in the temperature.", "The values leave out spin–orbit coupling.", "The remaining notes are on the crystal's structure and ground state.", "In our tests on five chlorides and bromides, the gap in r²SCAN with a U was up to 1.5 eV too narrow.", "r²SCAN+U+rVV10 can choose the wrong magnetic order, or give one to a crystal that really has none.", "Where Cu is beyond divalent, the gap and the moments can be false: r²SCAN with a U gave both to LaCuO₃, whose films are paramagnetic metals (Wang et al., arXiv:2504.07369, 2025)."], "caution": "Some of these results are doubtful; see the notes after them.", "values": {"curie_temperature_K": null}, "structure": {"cell": {"a": 6.992, "b": 11.233, "c": 7.036, "beta": 94.94}, "sites": [["Rb", "2a", 0, 0, 0], ["Bi", "2b", 0, 0.6572, 0.5], ["Cu", "2b", 0, 0.3125, 0.5], ["Cl", "4c", 0.1268, 0.4551, 0.7075], ["Cl", "4c", 0.1688, 0.1685, 0.6816], ["Cl", "4c", 0.1937, 0.7962, 0.7464]], "relaxed_in": "r²SCAN+U+rVV10 (U = 3 eV on Cu)", "starting_structure": "a calculated one from the Alexandria database"}, "ground_state": {"method": "r²SCAN+U+rVV10", "program": "dft", "energy_above_hull_meV_per_atom": 53, "magnetic_order": "ferromagnetic", "kind_of_order_is_decided_in_this_method": false}, "notes_on_the_results": {"notes": ["The fit is too poor for any of the figures below to be given as a value. Such a misfit comes from couplings of more than two spins, from orbitals that are filled differently in different orders, or from longer couplings than could be fitted.", "They are fitted to E = −Σ J e·e over pairs of unit vectors, so a positive J favours parallel spins. There are 3 couplings, out to 7.0 Å, which take in those of longer bonds. Of the couplings, 1 is too small to tell from none, and taken as none. The fit misses the energies by 0.03 meV per spin, where those energies span 0.21 meV per spin. The spins are Cu 1.0 μB, by the orders' net moments.", "The chief couplings in meV, each with the first atom's number of such neighbours: Cu–Cu −0.02 (4 at 6.62 Å), −0.04 (2 at 7.04 Å).", "All of one atom's couplings add up to: Cu −0.17 meV.", "Cooled in UppASD, the model ends in another collinear order, 0.17 meV per spin below this order. In that state the Cu–Cu pairs at 6.62 Å that are parallel in this order have a mean cosine of −1.00, and the Cu–Cu pairs at 7.04 Å that are parallel in this order have a mean cosine of −1.00.", "In a classical Monte Carlo (UppASD) the cooled state orders at 0.48 K, against 0.67 K in mean field. That state isn't the collinear order that was calculated. The Curie–Weiss temperature is −0.67 K for these classical spins.", "The remaining notes are on the crystal's structure and ground state.", "The magnetic order is undecided, since the lowest states are too close to rank with confidence.", "The gap depends on the order: in r²SCAN+U+rVV10 and on the same k-points, another state, with opposed spins and no net moment, has a gap that is 0.10 eV wider."]}, "run_times": {"this_property": ["r²SCAN+U+rVV10 single point, 8 runs (spin-polarised): from 12 s (18 atoms, 18 k-points) to 57 s (36 atoms, 12 k-points) on 16 vCPUs (Intel Xeon), summing to 2.7 min.", "r²SCAN+U+rVV10 single point, 4 runs (18 atoms, 16 k-points, spin-polarised): 53 to 69 s each on 4 vCPUs (Intel Xeon), summing to 3.9 min.", "UppASD, classical Heisenberg Monte Carlo temperature scan with the model's ground state (1 spin and 3 couplings per cell, supercells of some thousands of spins): 38 s on 16 vCPUs (AMD EPYC).", "Together these used 69 vCPU-minutes."]}}